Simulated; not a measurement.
{"material": "amorphous Ge₁₄Se₄₈Te₃₈", "nominal_atomic_percent": {"Ge": 14.0, "Se": 48.0, "Te": 38.0}, "how_its_cells_were_made": "A learned potential (a NEP) cooled 6 melts of about 100 atoms (starting temperature 1200 K) at 0.7 K/ps, under 0.3 GPa, and another, PET-MAD, annealed them. VASP, in r²SCAN+rVV10 without spin, then relaxed each glass's atoms and volume at 0 K. The melts were cooled under a load, which was chosen to bring six trial glasses near their measured densities. So fast a quench leaves more disorder than a real glass has, and the composition may really crystallise or unmix.", "cell": "Number 4 of 6. One cell's values scatter about the glass's.", "atoms_in_the_cell": {"Ge": 14, "Se": 48, "Te": 38}, "structure": {"method": "A learned potential's quench, last relaxed in r²SCAN+rVV10 by our DFT code.", "cubic_cell_side_angstrom": 14.822, "positions_angstrom": {"Ge": [[9.78, 1.11, 6.91], [13.24, 9.75, 12.65], [3.11, 8.59, 1.8], [12.4, 6.25, 11.49], [7.67, 3.7, 5.64], [3.51, 5.27, 8.69], [4.33, 8.38, 10.26], [11.18, 9.62, 1.23], [11.35, 3.93, 14.1], [10.36, 13.49, 9.31], [14.52, 8.56, 1.14], [3.03, 1.46, 1.54], [8.56, 12.94, 11.89], [3.96, 13.75, 14.69]], "Se": [[1.97, 14.17, 1.12], [10.94, 12.6, 11.41], [10.98, 6.2, 13.38], [8.94, 9.11, 1.76], [3.06, 1.64, 3.91], [2.92, 6.54, 6.74], [9.01, 4.94, 10.47], [7.11, 6.08, 2.89], [3.22, 13.76, 12.4], [4.77, 7.82, 0.25], [13.89, 2.07, 9.49], [5.43, 4.43, 11.64], [4.22, 1.95, 7.37], [8.0, 13.31, 9.52], [2.33, 10.68, 0.93], [5.34, 13.42, 7.1], [12.46, 7.76, 1.96], [11.11, 10.01, 13.69], [13.61, 4.91, 4.01], [9.81, 4.76, 5.6], [2.96, 10.22, 10.89], [3.79, 8.53, 4.08], [14.16, 0.7, 3.71], [7.62, 2.02, 7.31], [10.79, 0.99, 9.08], [2.66, 3.9, 4.53], [14.49, 5.19, 11.94], [0.1, 10.71, 1.97], [5.13, 8.62, 8.03], [7.18, 2.73, 3.52], [2.43, 3.07, 8.4], [2.29, 3.4, 0.42], [11.27, 2.13, 12.51], [13.45, 3.69, 0.31], [2.7, 6.64, 10.51], [0.06, 8.37, 13.62], [1.32, 7.03, 1.96], [9.09, 12.15, 2.52], [14.45, 13.5, 4.85], [6.09, 5.37, 6.18], [5.16, 0.86, 0.61], [11.41, 12.59, 7.39], [7.78, 10.87, 12.64], [12.71, 6.52, 5.47], [12.67, 8.53, 10.65], [7.86, 14.74, 13.1], [14.74, 11.69, 12.5], [0.06, 14.23, 7.17]], "Te": [[10.55, 9.82, 7.83], [11.84, 0.68, 2.6], [4.7, 12.11, 11.08], [4.71, 12.34, 3.12], [0.9, 7.82, 7.78], [9.5, 3.31, 0.98], [3.19, 13.27, 5.72], [5.21, 5.54, 1.24], [1.11, 0.59, 10.15], [9.85, 9.8, 5.13], [9.47, 13.62, 5.75], [8.71, 2.56, 11.67], [6.37, 7.74, 11.78], [7.51, 3.87, 13.84], [11.3, 2.67, 5.5], [5.34, 11.61, 0.35], [14.38, 8.44, 5.49], [9.05, 7.34, 8.1], [14.72, 4.49, 9.53], [7.12, 0.22, 4.15], [9.25, 6.44, 1.59], [4.61, 2.02, 11.87], [13.79, 13.9, 11.48], [0.15, 11.96, 8.2], [6.53, 10.66, 8.64], [4.58, 0.03, 9.15], [6.03, 4.86, 8.98], [2.21, 10.86, 6.57], [5.82, 10.12, 4.22], [11.79, 11.83, 2.52], [11.35, 4.89, 9.49], [2.02, 2.3, 12.85], [13.76, 1.45, 13.8], [7.9, 7.74, 5.6], [0.41, 3.77, 5.67], [12.59, 13.98, 0.44], [8.09, 14.23, 1.6], [8.32, 9.31, 10.43]]}}, "density": {"method": "The volume that VASP's r²SCAN+rVV10 gave after the learned potential's quench.", "known_error": "It was about 4% under the measured density in 32 chalcogenide glasses and films.", "g_per_cm3": 4.92}, "thermal_conductivity": {"method": "Calculated by the harmonic theory of Allen and Feldman, in r²SCAN+rVV10 without spin, by our plane-wave PAW DFT code. That relaxed the cell's atoms again at its volume, to 0.003 eV/Å, and found its force constants by perturbation theory, at 300 eV and Γ. They were interpolated to 4×4×4 wavevectors. The long-ranged forces of the Born charges are left out in this cell, and the levels there are smeared by 0.05 eV. A mode's diffusivity sums its couplings to the others by the heat flux, and we gave that sum's delta function a Gaussian's standard deviation of 0.32 meV, which is four spacings of the lower half of the modes. The modes have Bose–Einstein statistics, and the structure is frozen at every temperature. Anharmonicity, the long free paths of sound waves, any electrons' heat and a film's interfaces are left out.", "known_error": "It usually reads low, and it failed its check on changes. For about 35 chalcogenide glasses and films at room temperature, it gave a median of about 0.75 of the measured value, and 0.6 to 1.15 for eight in ten. Most bulk selenides read about 0.7, as did Ge₂Sb₂Te₅, the best-measured film, while one laboratory's films and two Te-rich glasses mostly read high. It followed the changes among bulk Ge–Ga–Se glasses, but among like tellurides it did worse than assuming none. Other temperatures are unchecked, and many such glasses soften or crystallise below 600 K.", "at_300_k_w_per_m_k": 0.131, "along_x_y_and_z_at_300_k_w_per_m_k": [0.121, 0.152, 0.119], "by_temperature_w_per_m_k": {"100 K": 0.123, "150 K": 0.128, "200 K": 0.129, "250 K": 0.13, "300 K": 0.131, "400 K": 0.131, "500 K": 0.131, "600 K": 0.131}, "notes_on_the_results": {"cautions": ["Its response to a field was very uneven, or off by over 10% by the program's estimate, so it was run again without the field."]}}, "run_times": ["r²SCAN+rVV10 relaxation, perturbation theory with a field and Allen–Feldman sums in our DFT code (100 atoms): 2,784 s on 16 vCPUs (AMD EPYC).", "r²SCAN+rVV10 relaxation, perturbation theory and Allen–Feldman sums in our DFT code (100 atoms): 1,732 s on 16 vCPUs (AMD EPYC)."]}